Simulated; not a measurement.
{"formula": "Ge3P4", "space_group": "P-43m", "property": "phonon spectrum", "method": {"name": "harmonic phonons by finite displacements in r²SCAN", "program": "The DFT code for the forces and phonopy 4.13 for the interpolation, with our own scripts for the force constants and sums", "known_error": "In our tests of r²SCAN on insulators without moments, the highest optical frequency at Γ, without any longitudinal shift, was typically 1.3% from the measured one (91 crystals) and the entropy at 298 K 1.2% (62), with nine in ten within about 6 and 4%, but one soft polar mode was 30% too low."}, "notes": ["The force constants are from frozen waves at 5 distinct wavevectors, on a superlattice that is at least 14 Å across.", "The LO–TO splitting is from Born charges and ε∞ found by perturbation theory with r²SCAN.", "The optical frequencies at Γ are without the shift of the longitudinal modes.", "The sums over the modes are given whether or not the crystal survives to each temperature, and leave out anharmonicity and thermal expansion.", "An instability between the calculated wavevectors could be missed, as could a weak one to a uniform strain.", "The Debye temperature is that of a Debye spectrum with the same mean frequency, and can lie far from the usual one, which rests on the sound waves.", "The dispersion's lines are in the reciprocal axes of the conventional cell, and run from Γ up to the wave that doubles the primitive cell. A point with * is interpolated, which is least sure for the lowest branches, and can make a real mode imaginary. At ζ = 0 the longitudinal modes have their shift for that direction."], "caution": "The crystal's structure or ground state is in some doubt; see the notes after the results.", "structure": {"cell": {"a": 5.226}, "sites": [["Ge", "3c", 0, 0.5, 0.5], ["P", "4e", 0.2228, 0.2228, 0.2228]], "relaxed_in": "r²SCAN", "starting_structure": "a calculated one from the Alexandria database"}, "values": {"has_imaginary_modes": false, "highest_frequency_cm-1": 392, "optical_frequencies_at_gamma_cm-1": [107, 107, 107, 157, 157, 157, 291, 291, 291, 301, 342, 342, 342, 353, 353, 371, 371, 371], "highest_longitudinal_frequency_at_gamma_cm-1": 386, "frequencies_at_zone_boundary_cm-1": {"R": [58, 58, 58, 96, 96, 113, 113, 113, 240, 296, 319, 319, 319, 335, 335, 348, 348, 348, 364, 364, 364], "M": [80, 102, 102, 116, 124, 124, 137, 163, 181, 258, 283, 283, 290, 326, 345, 350, 350, 353, 361, 376, 376], "X": [82, 82, 104, 104, 124, 139, 158, 158, 170, 262, 271, 288, 288, 322, 349, 349, 351, 351, 358, 371, 392]}, "dispersion_cm-1": {"(ζ, 0, 0)": {"ζ = 0": [0, 0, 0, 107, 107, 107, 157, 157, 158, 291, 291, 292, 301, 342, 342, 342, 353, 353, 371, 371, 386], "ζ = 1/8*": [27, 27, 44, 108, 108, 112, 156, 156, 160, 287, 290, 290, 298, 337, 342, 342, 355, 358, 369, 369, 387], "ζ = 1/4*": [51, 51, 83, 110, 110, 123, 157, 157, 164, 276, 288, 289, 289, 330, 344, 344, 357, 363, 363, 364, 388], "ζ = 3/8*": [72, 72, 108, 108, 112, 134, 158, 158, 168, 266, 277, 288, 288, 325, 346, 346, 356, 356, 358, 369, 391], "ζ = 1/2": [82, 82, 104, 104, 124, 139, 158, 158, 170, 262, 271, 288, 288, 322, 349, 349, 351, 351, 358, 371, 392]}, "(ζ, ζ, 0)": {"ζ = 0": [0, 0, 0, 107, 107, 107, 157, 157, 158, 291, 291, 292, 301, 342, 342, 342, 353, 353, 371, 371, 386], "ζ = 1/8*": [30, 39, 63, 109, 110, 116, 156, 156, 161, 284, 288, 290, 296, 336, 341, 343, 356, 359, 368, 372, 384], "ζ = 1/4*": [57, 78, 105, 110, 114, 128, 149, 157, 171, 275, 276, 284, 290, 330, 340, 346, 357, 359, 371, 371, 377], "ζ = 3/8*": [78, 103, 107, 112, 120, 130, 138, 160, 179, 262, 279, 281, 290, 326, 343, 347, 353, 360, 365, 372, 376], "ζ = 1/2": [80, 102, 102, 116, 124, 124, 137, 163, 181, 258, 283, 283, 290, 326, 345, 350, 350, 353, 361, 376, 376]}, "(ζ, ζ, ζ)": {"ζ = 0": [0, 0, 0, 107, 107, 107, 157, 157, 158, 291, 291, 292, 301, 342, 342, 342, 353, 353, 371, 371, 386], "ζ = 1/8*": [39, 39, 79, 105, 116, 116, 156, 156, 164, 284, 284, 287, 295, 337, 337, 344, 358, 358, 371, 371, 382], "ζ = 1/4": [67, 67, 94, 120, 120, 124, 146, 146, 192, 273, 281, 281, 296, 334, 334, 350, 356, 356, 372, 372, 372], "ζ = 3/8*": [72, 72, 72, 112, 112, 116, 116, 122, 227, 284, 303, 303, 306, 334, 334, 351, 351, 359, 360, 368, 368], "ζ = 1/2": [58, 58, 58, 96, 96, 113, 113, 113, 240, 296, 319, 319, 319, 335, 335, 348, 348, 348, 364, 364, 364]}}, "density_of_states": {"bin_width_cm-1": 20, "percent_of_modes": [0, 0, 1, 5, 5, 12, 8, 6, 2, 2, 1, 0, 0, 6, 11, 1, 7, 17, 13, 2]}, "mean_frequency_cm-1": 241, "mean_frequency_by_element_cm-1": {"Ge": 188, "P": 280}, "debye_temperature_of_the_mean_frequency_K": 462, "widest_gap_cm-1": 18, "branch_groups": [{"branches": 9, "range_cm-1": [0, 240], "kinetic_energy_percent": {"Ge": 69, "P": 31}}, {"branches": 12, "range_cm-1": [258, 392], "kinetic_energy_percent": {"P": 77, "Ge": 23}}], "zero_point_energy_meV_per_atom": 44.8, "vibrational_free_energy_meV_per_atom": {"50 K": 44, "100 K": 42, "200 K": 29, "298 K": 6, "600 K": -105, "1000 K": -309}, "vibrational_entropy_J_per_K_mol_atoms": {"50 K": 2.2, "100 K": 7.5, "200 K": 18.1, "298 K": 26.4, "600 K": 42.6, "1000 K": 55.1}, "isochoric_heat_capacity_J_per_K_mol_atoms": {"50 K": 4.7, "100 K": 11.2, "200 K": 19.1, "298 K": 21.9, "600 K": 24.1, "1000 K": 24.6}, "isochoric_specific_heat_at_298_K_J_per_g_K": 0.449, "mean_on_site_force_constant_N_per_m": {"Ge": 198, "P": 161}, "rms_displacement_along_one_axis_at_298_K_Å": {"Ge": 0.085, "P": 0.09}, "rms_displacement_along_one_axis_at_0_K_Å": {"Ge": 0.041, "P": 0.05}}, "ground_state": {"method": "r²SCAN", "program": "dft", "energy_above_hull_meV_per_atom": 45, "magnetic_order": "none"}, "notes_on_the_results": {"notes": ["The zone's boundary is listed only where a wave doubles the cell. The softest mode there has 66% of its kinetic energy on Ge and 34% on P.", "The remaining notes are on the crystal's structure and ground state.", "In r²SCAN, a gap as narrow as this crystal's is often half the real one, or less."]}, "run_times": {"this_property": ["r²SCAN single point (7 atoms, 432 k-points): 9 s on 4 vCPUs (AMD EPYC).", "r²SCAN single point, 18 runs: from 10 s (7 atoms, 432 k-points) to 40 s (28 atoms, 108 k-points) on 16 vCPUs (AMD EPYC), summing to 6.8 min.", "r²SCAN DFPT permittivity and Born charges with their ground state (7 atoms, 256 k-points, 14×14×14 k-mesh for the density and further k-points of its own for the field's response): 64 s on 4 vCPUs (AMD EPYC).", "phonopy, phonon spectrum and thermal properties from given force constants (7 atoms): 1 s on 4 vCPUs (AMD EPYC).", "phonopy, phonon density of states from given force constants (7 atoms): 2 s on 4 vCPUs (AMD EPYC).", "phonopy, phonon dispersion from given force constants (7 atoms): 2 s on 4 vCPUs (AMD EPYC).", "Together these used 1.9 vCPU-hours."]}}